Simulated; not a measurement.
{"fragment": "SiH3SiH2", "formula": "Si2H5", "covered_by": "Si*, 3 in the cell, or 2.6 a nm²", "face": "NiSi(111)", "about": "Part of a network of reactions for the thermal atomic layer deposition of NiSi on itself. The slab was cut from the crystal at rev-vdW-DF2's lattice (a = 5.156, b = 3.364, c = 5.600 Å), and is 8.2 Å thick, with its lowest 57% of atoms held and Ni and Si outermost. In rev-vdW-DF2 it had the lowest surface energy, by only 1 to 3%, of 39 endings of 9 low-index faces that aren't polar, each in its smallest cell, at chemical potentials midway between those of the film's equilibria with its two neighbouring solids. In rev-vdW-DF2's tests of this slab with Cl, CO and an adatom, a finer k-mesh than the energies' moved an energy of adsorption by up to 0.01 eV (0.8%), a wider cell (where the site was the same) by 0.009 eV (0.7%), and more held layers by 0.03 eV (2.3%), where the percentages are of those energies' mean size.", "method": "Plane-wave PAW DFT in our DFT code. rev-vdW-DF2 made the structures and vibrations, from starts that learned potentials proposed, and r²SCAN+rVV10, optB88-vdW and RPBE are single points on those structures. optB88-vdW is close kin to rev-vdW-DF2, so their agreement shows little. RPBE has no dispersion, so it binds large fragments too weakly, to the slab and to each other. A star marks what is adsorbed. Energies are electronic, with no zero-point energy unless they say so. PET-MAD ran with D3 dispersion. The slab is Ni42Si48, with its lowest 51 atoms held, in a cell of 1.16 nm² by 27.5 Å, with a dipole correction. Its k-mesh is 2×2 shifted for structures and 3×3 shifted for energies, which are extrapolated from a Gaussian smearing of 0.2 eV. Each energy had a search for lower electronic states. rev-vdW-DF2's also tested for a magnet, and the other methods have spin only where it found one. In a bond or a structure the slab's atoms are marked (s) and the layer's (l), and z is from the slab's highest atom under the layer alone. Atoms count as bonded within 1.22 times the sum of their covalent radii plus 0.1 Å, and hollows of different stacking aren't told apart. Wavenumbers are with the slab held still, so by the reduced mass the stretch of a bond to one of its atoms is too low, by up to about half where that atom is much the lighter. The layer is held still too, so the stretch of a heavy atom's bond to one of its light atoms can be several times too low. The layer serves as the surface. Its atoms stay near their places in the lowest arrangement found in which all touch the slab, and none of the slab's moves by over about 1.8 Å. Each energy is taken against that layer alone. Whatever the equation names is added to the whole layer. Whether such a layer would form, or last at a process's temperature, isn't tested here.", "the_layer_alone_in_rev-vdW-DF2": {"copies_by_their_bonds": {"Si to 2 Ni and 3 Si": 3}}, "known_errors": ["Against 9 binding energies of H, O and small molecules on Ru, Rh and Ir, derived from measurements, the mean absolute error was 0.33 eV (29% of the mean size) in rev-vdW-DF2, 0.49 (43%) in r²SCAN+rVV10, 0.33 (29%) in optB88-vdW and 0.29 (25%) in RPBE. In rev-vdW-DF2, all of them were too strong. RPBE's error is mostly that of NH₃ and two alkanes, which it binds too weakly or not at all. In rev-vdW-DF2, 7 differences between them of over 0.2 eV (0.61 on average) were 25% off, and 100% had the right sign. So rev-vdW-DF2 missed our pass mark (0.2 eV and 25%, with differences under 50% off and 85% right in sign). Trends between faces are barely tested. No measured case had a halogen, a precursor or a large ligand, or was on Mo or a compound.", "That check is of clean faces. Among spectators only two values were checked, water's binding among O on Ru and CO's barrier to burning among O on Rh (with 0.44 of a layer, against the measured 0.5), and the mean absolute error was 0.18 eV (20% of the mean size) in rev-vdW-DF2, 0.33 (37%) in r²SCAN+rVV10, 0.18 (21%) in optB88-vdW and 0.27 (30%) in RPBE. These are too few for a pass.", "A lower arrangement may exist. A fragment that is no step's reactant has seldom had such a start.", "Of 161 random states and tops on covered faces, a search twice as long from another seed found one lower by over 0.1 eV for 29 (18%), by 1.12 eV at most, and only a higher one for 25. It found one for 1 of the 2 that had none.", "In 14 random cases with no spin in the narrower cells, VASP's r²SCAN+rVV10 gave the saddles' heights over their two ends within 0.008 eV of this program's on average (1.0% of their mean size), and 0.04 eV at worst."], "search": "The learned potential PET-MAD relaxed 40 starts, and then 16 changes to the lowest. Another learned potential relaxed the lowest again, with more starts. DFT relaxed 5 of the proposed structures.", "reaction": "2 SiH4(g) → SiH3SiH2* + 1.5 H2(g)", "its_energy_eV": {"covered": {"rev-vdW-DF2": -0.72, "r²SCAN+rVV10": -0.76, "optB88-vdW": -0.74, "RPBE": -0.17, "range": "0.59 eV, 99% of their mean size (0.04 eV without RPBE)", "signs": "agree"}, "clean": {"rev-vdW-DF2": -0.99, "r²SCAN+rVV10": -1.07, "optB88-vdW": -1.01, "RPBE": -0.38}}, "rise_from_the_clean_face_eV": {"rev-vdW-DF2": 0.27, "r²SCAN+rVV10": 0.31, "optB88-vdW": 0.26, "RPBE": 0.21, "range": "0.10 eV, 38% of their mean size (0.05 eV without RPBE)", "signs": "agree"}, "in_rev-vdW-DF2": {"bonded": "Si to 1 Si", "bonded_on_the_clean_face": "Si to 1 Si", "bonds_to_the_slab_Å": {"Si1–Si(l)": [2.36]}, "own_bonds_Å": {"Si1–H2": 1.5, "Si1–H3": 1.5, "Si1–Si4": 2.35, "Si4–H5": 1.49, "Si4–H6": 1.5, "Si4–H7": 1.49}, "bader_charge_e": 0.11, "bader_charges_e": {"Si1": 1.33, "H2": -0.64, "H3": -0.63, "Si4": 1.99, "H5": -0.65, "H6": -0.64, "H7": -0.65}, "work_function_eV": {"the_layer_alone": 4.85, "with_it": 4.71}, "wavenumbers_cm-1": "38 51 67 102 146 261 328 418 478 486 643 661 838 883 902 911 2112 2126 2136 2151 2157", "structure_Å": "Si1 0.00 0.00 2.72; H2 -0.99 1.12 2.75; H3 -0.48 -1.07 3.65; Si4 2.12 0.74 3.42; H5 3.19 -0.19 2.95; H6 2.14 0.78 4.92; H7 2.40 2.11 2.90; Si(l) 0.00 -1.01 0.59"}, "run_times": ["a search for a fragment's layers with the learned potential PET-MAD (111 atoms): 1,681 s on 16 vCPUs (AMD EPYC).", "anneals by molecular dynamics, and relaxations with a learned potential, and not DFT (93 atoms): 109 s on one shared H100.", "relaxations with a learned potential, and not DFT, 2 runs (93 to 100 atoms): 1 to 10 s each on one shared H100.", "rev-vdW-DF2 relaxation of a slab in our DFT code, 7 runs (93 to 100 atoms): 56 to 401 s each on 16 vCPUs (AMD EPYC, Intel Xeon).", "rev-vdW-DF2 single point on a slab in our DFT code, with a search for lower electronic states, 4 runs (93 to 100 atoms): 30 to 818 s each on 16 vCPUs (AMD EPYC, Intel Xeon).", "a search for a fragment's poses with the learned potential PET-MAD (100 atoms): 400 s on 16 vCPUs (Intel Xeon).", "r²SCAN+rVV10 single point on a slab in our DFT code, with a search for lower electronic states, 2 runs (93 to 100 atoms): 187 to 434 s each on 16 vCPUs (Intel Xeon).", "optB88-vdW single point on a slab in our DFT code, with a search for lower electronic states, 2 runs (93 to 100 atoms): 59 to 73 s each on 16 vCPUs (AMD EPYC, Intel Xeon).", "RPBE single point on a slab in our DFT code, with a search for lower electronic states, 2 runs (93 to 100 atoms): 44 to 73 s each on 16 vCPUs (AMD EPYC, Intel Xeon).", "rev-vdW-DF2 force constants of an adsorbate by finite differences in our DFT code, 2 runs (100 atoms): 338 to 1,033 s each on 16 vCPUs (Intel Xeon)."]}